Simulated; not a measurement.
{"material": "amorphous P₂O₅ on monolayer WSe₂", "family": "amorphous insulators on monolayer channels", "design": {"channel": "WSe2", "host": "P", "guest": null, "share": 0.3, "nitrogen": 0}, "what": "one periodic stack of amorphous P₂O₅ and monolayer WSe₂, with two interfaces", "formula": "W12H8O99P38Se24", "method": "A stack is periodic, with one perfect trigonal prismatic sheet of 12 formula units between the two faces of a film of the insulator. The film was melted and quenched alone by the learned potential PET-MAD, with every mass set to 25 u, and four hydrogens on each face, which extra anions balance (two H₂O in an oxide). Restraints kept it within 21 Å, the anions apart, and each hydrogen on an anion near its face. That potential, with D3's dispersion, laid the sheet on the film and set the stack's height. Then r²SCAN+rVV10 relaxed its atoms for up to about eight steps at Γ, and r²SCAN at one other k-point lined up the sheet and the film's middle by the potentials at their atoms. The insulator's edges are medians over 6 cells of the glass alone, which PET-MAD quenched and r²SCAN relaxed. They are from PBE0 with 1/ε∞ of exact exchange, in one snapshot of PET-MAD's zero-point and 300 K vibrations. The sheet is cut from the 2H crystal, as r²SCAN+rVV10 relaxes that. Its edges are the free sheet's in HSE06, each moved as spin–orbit coupling moves r²SCAN's. The code is our DFT code, but for the crystal, the spin–orbit shifts and the glass's ε∞, which are VASP's.", "check_against_measurements": {"summary": "This method failed its check, against 20 barriers for holes by photoemission on MoS₂ and WS₂ of one or more layers. A change of insulator was 1.31 eV off (root mean square), where 0.5 was allowed and predicting no change gives 1.28. The values were 1.0 eV off, and the worst, one each of TiO₂ and ZnO, 2.5 eV. Three changes of channel on silica were 0.95 eV off, against 0.57. Six conduction edges by internal photoemission were from 0.4 eV too low to 1.4 eV too high. These figures are from before hydrogen was tethered to the anions in the melt. The channel's gap, which the barrier for electrons subtracts, is unchecked, as are the density, the permittivity and the bonds.", "properties": {}}, "caveats": ["The barriers rest on the dipoles of the film's faces, which the potential and the assumed amount of hydrogen set, and the standard errors leave that out. The potential feels no long-range field, and nothing keeps a film unpolarised. So a stack's barriers are for the film's middle, between faces whose own can differ by 2 eV. An insulator that is grown on a sheet may meet it quite differently, and its screening of the sheet's gap isn't included.", "A stack has a gap if r²SCAN gives it over 0.3 eV at its one k-point. The others are averaged in, and the mean is unsound if they are the majority.", "By our own rule, a cell is partly crystallised if its cations' strongest Bragg peak is over half a perfect crystal's. Glassy ones have 0.15 to 0.4 of it, and some lie between.", "The hybrid's gaps of these glasses can miss those of real films by about 2 eV either way. Silica's is 9.9 eV against a measured 8.9 (Afanas'ev and Stesmans, 2000).", "The quick quench leaves defects in some films, such as molecules of water, or silicon with under four anions."], "this_stack": {"electron_barrier_ev": -0.015, "hole_barrier_ev": 7.161, "r2scan_gap_at_one_k_point_ev": 0.971}, "mean_of_all_stacks": {"electron_barrier_ev": 1.637, "hole_barrier_ev": 5.508, "percent_with_a_gap": 87.5}, "partly_crystallised": false, "strongest_bragg_peak_of_the_cations": 0.232, "closest_pair_across_without_hydrogen": {"atoms": "Se–O", "angstrom": 3.06}, "hydrogens_on_no_anion": 0, "quench_ps": 15.3, "structure_from_learned_potential": {"lattice_angstrom": [[11.424, 0.0, 0.0], [-5.712, 9.894, 0.0], [0.0, 0.0, 27.188]], "sites_fractional": [["W", 0.1585, 0.6561, 0.0496], ["Se", 0.8242, 0.3219, 0.9884], ["Se", 0.8257, 0.3232, 0.1105], ["W", 0.3244, 0.9881, 0.0509], ["Se", 0.9929, 0.6567, 0.988], ["Se", 0.9917, 0.6556, 0.1109], ["W", 0.1592, 0.1568, 0.0495], ["Se", 0.8264, 0.8225, 0.9883], ["Se", 0.8242, 0.8217, 0.1101], ["W", 0.3259, 0.49, 0.0494], ["Se", 0.9924, 0.1561, 0.9881], ["Se", 0.992, 0.1563, 0.1102], ["W", 0.4914, 0.8218, 0.05], ["Se", 0.1591, 0.4901, 0.988], ["Se", 0.1585, 0.4893, 0.1104], ["W", 0.4923, 0.3219, 0.0493], ["Se", 0.1596, 0.9897, 0.9893], ["Se", 0.1571, 0.9898, 0.111], ["W", 0.6588, 0.6555, 0.0492], ["Se", 0.3263, 0.3233, 0.9885], ["Se", 0.3265, 0.3235, 0.1101], ["W", 0.8253, 0.989, 0.0493], ["Se", 0.4924, 0.6566, 0.9881], ["Se", 0.4927, 0.6554, 0.1107], ["W", 0.6582, 0.155, 0.0498], ["Se", 0.3254, 0.8232, 0.9889], ["Se", 0.3246, 0.8211, 0.1116], ["W", 0.8259, 0.4896, 0.0491], ["Se", 0.49, 0.1524, 0.9897], ["Se", 0.4922, 0.1563, 0.1114], ["W", 0.9921, 0.8223, 0.0497], ["Se", 0.6586, 0.4885, 0.9879], ["Se", 0.659, 0.4889, 0.11], ["W", 0.992, 0.323, 0.0491], ["Se", 0.6576, 0.988, 0.9889], ["Se", 0.6593, 0.9889, 0.111], ["O", 0.5412, 0.7514, 0.5292], ["O", 0.2541, 0.3716, 0.6188], ["O", 0.5321, 0.8612, 0.371], ["P", 0.0096, 0.3988, 0.6857], ["P", 0.441, 0.3105, 0.4757], ["O", 0.6979, 0.1385, 0.6063], ["O", 0.9364, 0.0026, 0.8194], ["O", 0.0353, 0.0888, 0.55], ["O", 0.3438, 0.3129, 0.4424], ["P", 0.2265, 0.0995, 0.8549], ["O", 0.3231, 0.0769, 0.3012], ["O", 0.177, 0.108, 0.8006], ["O", 0.2968, 0.6937, 0.6676], ["P", 0.527, 0.7452, 0.4739], ["P", 0.6449, 0.2429, 0.5884], ["O", 0.7038, 0.1038, 0.4016], ["P", 0.8743, 0.5305, 0.335], ["O", 0.9395, 0.686, 0.7777], ["O", 0.8981, 0.8637, 0.2206], ["P", 0.5177, 0.87, 0.3127], ["P", 0.9348, 0.1979, 0.2907], ["O", 0.0263, 0.0089, 0.3877], ["O", 0.3443, 0.5533, 0.5561], ["O", 0.3337, 0.4776, 0.2796], ["P", 0.4095, 0.1273, 0.523], ["O", 0.0268, 0.5399, 0.6789], ["O", 0.8529, 0.2558, 0.277], ["O", 0.9119, 0.7502, 0.8644], ["O", 0.2267, 0.9302, 0.2242], ["O", 0.0337, 0.6978, 0.6145], ["O", 0.1133, 0.4822, 0.595], ["O", 0.968, 0.1816, 0.4751], ["P", 0.4233, 0.7114, 0.5722], ["O", 0.1931, 0.8632, 0.7805], ["O", 0.7503, 0.522, 0.8288], ["P", 0.1866, 0.4066, 0.2553], ["O", 0.367, 0.103, 0.8422], ["O", 0.7947, 0.661, 0.4496], ["O", 0.7669, 0.5875, 0.3228], ["P", 0.1152, 0.7619, 0.387], ["O", 0.8786, 0.9038, 0.3118], ["O", 0.8256, 0.582, 0.6717], ["O", 0.0664, 0.7655, 0.7], ["O", 0.1362, 0.5565, 0.4822], ["P", 0.7252, 0.1246, 0.845], ["O", 0.307, 0.1847, 0.2236], ["P", 0.2396, 0.0474, 0.2498], ["O", 0.6445, 0.6046, 0.2161], ["O", 0.6084, 0.5003, 0.7511], ["O", 0.2647, 0.0057, 0.5149], ["P", 0.2067, 0.4394, 0.5786], ["O", 0.0732, 0.7494, 0.5272], ["P", 0.4096, 0.5802, 0.3227], ["O", 0.4834, 0.0969, 0.561], ["O", 0.7714, 0.4049, 0.7554], ["O", 0.6446, 0.9467, 0.287], ["O", 0.1122, 0.8469, 0.4309], ["P", 0.6675, 0.4414, 0.7817], ["O", 0.8129, 0.8888, 0.5181], ["P", 0.6636, 0.9632, 0.4024], ["O", 0.9445, 0.3504, 0.7371], ["O", 0.1454, 0.4084, 0.6916], ["O", 0.5608, 0.6078, 0.3211], ["O", 0.1413, 0.957, 0.8757], ["O", 0.5021, 0.7246, 0.6187], ["O", 0.0172, 0.9199, 0.7463], ["O", 0.1566, 0.3317, 0.5356], ["O", 0.3989, 0.5452, 0.6836], ["O", 0.73, 0.8007, 0.7809], ["O", 0.3497, 0.7817, 0.5628], ["O", 0.6948, 0.1615, 0.7252], ["O", 0.2478, 0.2122, 0.886], ["O", 0.4764, 0.1877, 0.4709], ["P", 0.7739, 0.8997, 0.8197], ["O", 0.9271, 0.0882, 0.2517], ["P", 0.789, 0.2767, 0.7538], ["O", 0.5761, 0.1021, 0.8396], ["O", 0.5809, 0.4474, 0.4813], ["O", 0.3823, 0.6991, 0.4554], ["O", 0.7819, 0.1491, 0.8941], ["O", 0.594, 0.2822, 0.6303], ["P", 0.0653, 0.8128, 0.7551], ["O", 0.9635, 0.5573, 0.2922], ["P", 0.4282, 0.7053, 0.6774], ["O", 0.1933, 0.3335, 0.2118], ["O", 0.7502, 0.8544, 0.8747], ["O", 0.0932, 0.3029, 0.2968], ["O", 0.1028, 0.032, 0.273], ["O", 0.3243, 0.7946, 0.8693], ["P", 0.6116, 0.5022, 0.3343], ["P", 0.8419, 0.1616, 0.6148], ["O", 0.7684, 0.9152, 0.388], ["O", 0.3985, 0.0322, 0.3855], ["P", 0.9698, 0.6398, 0.6675], ["O", 0.3441, 0.5461, 0.3702], ["O", 0.6172, 0.8909, 0.455], ["O", 0.8249, 0.6074, 0.5556], ["O", 0.5684, 0.2807, 0.8954], ["O", 0.5374, 0.7917, 0.7099], ["P", 0.2357, 0.6816, 0.4601], ["O", 0.5615, 0.6444, 0.4503], ["O", 0.7114, 0.9989, 0.8166], ["P", 0.9577, 0.714, 0.569], ["O", 0.5598, 0.2945, 0.8022], ["P", 0.5209, 0.2045, 0.8499], ["O", 0.531, 0.371, 0.3118], ["P", 0.652, 0.5703, 0.4435], ["O", 0.9122, 0.1253, 0.3423], ["P", 0.2822, 0.4003, 0.6771], ["P", 0.9107, 0.9932, 0.3609], ["O", 0.0198, 0.1438, 0.7413], ["P", 0.9507, 0.9358, 0.5331], ["O", 0.412, 0.9197, 0.3051], ["O", 0.042, 0.9249, 0.4917], ["P", 0.9474, 0.962, 0.2599], ["P", 0.011, 0.2038, 0.5258], ["O", 0.9101, 0.3006, 0.6477], ["O", 0.1428, 0.5121, 0.2485], ["O", 0.1857, 0.8537, 0.3418], ["P", 0.148, 0.8687, 0.4897], ["O", 0.288, 0.2927, 0.7023], ["O", 0.9911, 0.577, 0.8509], ["O", 0.8056, 0.412, 0.3663], ["O", 0.8109, 0.2513, 0.8098], ["O", 0.9759, 0.8611, 0.5782], ["O", 0.8581, 0.0536, 0.6345], ["O", 0.4286, 0.7164, 0.2983], ["O", 0.9714, 0.6644, 0.3743], ["O", 0.5962, 0.4969, 0.3934], ["O", 0.9159, 0.2217, 0.5633], ["P", 0.3405, 0.9818, 0.3376], ["O", 0.3918, 0.2566, 0.5321], ["P", 0.9089, 0.6359, 0.8356], ["O", 0.2657, 0.8228, 0.479], ["O", 0.7128, 0.3119, 0.5431], ["O", 0.2017, 0.6958, 0.402], ["P", 0.0365, 0.0525, 0.7734], ["H", 0.7338, 0.6829, 0.2189], ["H", 0.0677, 0.5166, 0.2673], ["H", 0.6555, 0.5285, 0.2236], ["H", 0.2619, 0.2414, 0.221], ["H", 0.047, 0.8767, 0.868], ["H", 0.7932, 0.7982, 0.8791], ["H", 0.2287, 0.7303, 0.87], ["H", 0.3368, 0.8336, 0.8369]]}, "structure_after_r2scan": {"lattice_angstrom": [[11.424, 0.0, 0.0], [-5.712, 9.894, 0.0], [0.0, 0.0, 27.188]], "sites_fractional": [["W", 0.1259, 0.6136, 0.0557], ["Se", 0.7921, 0.2804, 0.9942], ["Se", 0.7931, 0.28, 0.117], ["W", 0.2927, 0.9461, 0.0565], ["Se", 0.9597, 0.6138, 0.9941], ["Se", 0.9597, 0.6135, 0.1176], ["W", 0.1257, 0.1133, 0.0551], ["Se", 0.7931, 0.7797, 0.9943], ["Se", 0.7915, 0.7792, 0.1169], ["W", 0.2929, 0.4469, 0.0551], ["Se", 0.959, 0.1131, 0.9936], ["Se", 0.9597, 0.1137, 0.1168], ["W", 0.4594, 0.7797, 0.056], ["Se", 0.1257, 0.447, 0.9939], ["Se", 0.1257, 0.4464, 0.1164], ["W", 0.4599, 0.279, 0.0551], ["Se", 0.1267, 0.9459, 0.9949], ["Se", 0.1253, 0.9475, 0.1173], ["W", 0.6255, 0.613, 0.0554], ["Se", 0.2933, 0.2799, 0.9937], ["Se", 0.2936, 0.2798, 0.1155], ["W", 0.7928, 0.9467, 0.0555], ["Se", 0.4596, 0.6139, 0.9939], ["Se", 0.4589, 0.6123, 0.1171], ["W", 0.6261, 0.1129, 0.0558], ["Se", 0.293, 0.7804, 0.9946], ["Se", 0.2926, 0.779, 0.1176], ["W", 0.7935, 0.4472, 0.0557], ["Se", 0.4583, 0.1107, 0.9945], ["Se", 0.46, 0.1134, 0.1174], ["W", 0.9592, 0.7795, 0.056], ["Se", 0.6268, 0.4467, 0.994], ["Se", 0.6256, 0.4461, 0.1167], ["W", 0.959, 0.2797, 0.0552], ["Se", 0.6255, 0.9461, 0.9943], ["Se", 0.6266, 0.9465, 0.1173], ["O", 0.5549, 0.7279, 0.5257], ["O", 0.2196, 0.3734, 0.6168], ["O", 0.5726, 0.8942, 0.3746], ["P", 0.0093, 0.4018, 0.6898], ["P", 0.4691, 0.355, 0.476], ["O", 0.7061, 0.151, 0.6088], ["O", 0.9042, 0.9915, 0.8156], ["O", 0.0489, 0.104, 0.5478], ["O", 0.3692, 0.369, 0.4482], ["P", 0.1998, 0.0924, 0.8518], ["O", 0.356, 0.1031, 0.3058], ["O", 0.1449, 0.0886, 0.7964], ["O", 0.3064, 0.6764, 0.6478], ["P", 0.5522, 0.76, 0.4719], ["P", 0.653, 0.2532, 0.5903], ["O", 0.7176, 0.1337, 0.4131], ["P", 0.9057, 0.5513, 0.3304], ["O", 0.8989, 0.666, 0.7702], ["O", 0.9144, 0.8882, 0.231], ["P", 0.5626, 0.9105, 0.316], ["P", 0.9798, 0.2414, 0.2946], ["O", 0.0678, 0.0625, 0.3955], ["O", 0.3421, 0.5588, 0.557], ["O", 0.3792, 0.5164, 0.2788], ["P", 0.4406, 0.1576, 0.5127], ["O", 0.0336, 0.545, 0.6784], ["O", 0.902, 0.3016, 0.2785], ["O", 0.8845, 0.7282, 0.8587], ["O", 0.2531, 0.944, 0.2329], ["O", 0.0437, 0.7033, 0.6122], ["O", 0.0987, 0.4991, 0.5844], ["O", 0.964, 0.1849, 0.4742], ["P", 0.444, 0.7146, 0.5706], ["O", 0.1515, 0.8452, 0.7782], ["O", 0.7124, 0.5011, 0.8225], ["P", 0.2291, 0.4401, 0.2562], ["O", 0.3298, 0.0771, 0.8381], ["O", 0.8281, 0.6922, 0.4452], ["O", 0.796, 0.6052, 0.321], ["P", 0.1412, 0.7815, 0.3855], ["O", 0.9141, 0.9481, 0.3217], ["O", 0.818, 0.552, 0.658], ["O", 0.0348, 0.7577, 0.6956], ["O", 0.1639, 0.5818, 0.4812], ["P", 0.6872, 0.0991, 0.8416], ["O", 0.3353, 0.2012, 0.2271], ["P", 0.267, 0.0664, 0.2539], ["O", 0.6545, 0.614, 0.2288], ["O", 0.5731, 0.4682, 0.7431], ["O", 0.2936, 0.0422, 0.5014], ["P", 0.1946, 0.4545, 0.575], ["O", 0.114, 0.7827, 0.5289], ["P", 0.452, 0.6183, 0.3216], ["O", 0.5146, 0.1139, 0.545], ["O", 0.7363, 0.3778, 0.7506], ["O", 0.6909, 0.0025, 0.2937], ["O", 0.1349, 0.8655, 0.4295], ["P", 0.6303, 0.414, 0.7772], ["O", 0.8311, 0.8995, 0.5166], ["P", 0.6931, 0.998, 0.4101], ["O", 0.9342, 0.3549, 0.7387], ["O", 0.149, 0.4194, 0.6973], ["O", 0.5983, 0.6348, 0.3257], ["O", 0.1021, 0.9611, 0.8782], ["O", 0.5265, 0.719, 0.6154], ["O", 0.9794, 0.9049, 0.7426], ["O", 0.1533, 0.3466, 0.5316], ["O", 0.3978, 0.5312, 0.6784], ["O", 0.7012, 0.7764, 0.7821], ["O", 0.4008, 0.8095, 0.5564], ["O", 0.7031, 0.1537, 0.7153], ["O", 0.2366, 0.2182, 0.8767], ["O", 0.5036, 0.2355, 0.4622], ["P", 0.7434, 0.8806, 0.8191], ["O", 0.969, 0.1257, 0.259], ["P", 0.7711, 0.2619, 0.7506], ["O", 0.5401, 0.0772, 0.8328], ["O", 0.6115, 0.4888, 0.4822], ["O", 0.4095, 0.7209, 0.453], ["O", 0.742, 0.1248, 0.8907], ["O", 0.5625, 0.2585, 0.6264], ["P", 0.0249, 0.7966, 0.7521], ["O", 1.0, 0.5905, 0.289], ["P", 0.432, 0.6903, 0.6696], ["O", 0.2289, 0.3565, 0.2156], ["O", 0.724, 0.8474, 0.8748], ["O", 0.1385, 0.3451, 0.3009], ["O", 0.1326, 0.0535, 0.2789], ["O", 0.3085, 0.809, 0.8601], ["P", 0.6414, 0.5217, 0.3326], ["P", 0.8479, 0.1668, 0.6157], ["O", 0.8108, 0.9682, 0.3975], ["O", 0.4169, 0.0444, 0.3904], ["P", 0.9631, 0.6308, 0.6621], ["O", 0.3777, 0.5898, 0.3674], ["O", 0.6394, 0.9127, 0.4608], ["O", 0.8571, 0.6319, 0.5445], ["O", 0.5347, 0.2519, 0.8921], ["O", 0.5205, 0.7792, 0.7072], ["P", 0.2643, 0.7057, 0.4587], ["O", 0.5984, 0.6796, 0.4401], ["O", 0.677, 0.9754, 0.8124], ["P", 0.9838, 0.7321, 0.5652], ["O", 0.5233, 0.2699, 0.7984], ["P", 0.4843, 0.1776, 0.8467], ["O", 0.5527, 0.3902, 0.312], ["P", 0.6855, 0.5999, 0.4399], ["O", 0.9514, 0.1741, 0.348], ["P", 0.2673, 0.3932, 0.6738], ["P", 0.9511, 0.0444, 0.3685], ["O", 0.996, 0.1345, 0.7377], ["P", 0.9696, 0.9496, 0.5317], ["O", 0.4452, 0.9446, 0.3098], ["O", 0.0639, 0.9415, 0.4912], ["P", 0.9775, 0.9929, 0.2674], ["P", 0.013, 0.2124, 0.5242], ["O", 0.929, 0.3059, 0.6475], ["O", 0.1924, 0.5506, 0.2489], ["O", 0.2137, 0.8747, 0.3412], ["P", 0.1761, 0.8928, 0.4871], ["O", 0.266, 0.2746, 0.692], ["O", 0.9516, 0.5457, 0.8386], ["O", 0.8402, 0.4303, 0.3606], ["O", 0.7783, 0.2272, 0.8057], ["O", 0.9959, 0.8767, 0.577], ["O", 0.8577, 0.0529, 0.6329], ["O", 0.4896, 0.7603, 0.2972], ["O", 0.9989, 0.6818, 0.3732], ["O", 0.6306, 0.5107, 0.3932], ["O", 0.9174, 0.2235, 0.5631], ["P", 0.3692, 0.0044, 0.3405], ["O", 0.4249, 0.284, 0.5303], ["P", 0.8737, 0.6128, 0.8295], ["O", 0.2947, 0.8476, 0.4774], ["O", 0.7427, 0.3452, 0.5527], ["O", 0.2292, 0.718, 0.4012], ["P", 0.0055, 0.0397, 0.7706], ["H", 0.7435, 0.6904, 0.222], ["H", 0.1078, 0.5475, 0.2612], ["H", 0.633, 0.5558, 0.2], ["H", 0.2924, 0.2587, 0.2209], ["H", 0.0302, 0.8718, 0.8659], ["H", 0.7601, 0.7883, 0.8838], ["H", 0.2328, 0.7245, 0.8707], ["H", 0.2816, 0.8215, 0.8278]]}, "definitions": "The barrier for holes is the channel's valence edge less the insulator's, and that for electrons is the insulator's conduction edge less the channel's. By our own rule, the glass's valence edge passes over one filled level for every 20 anions, which in oxides usually puts it 0.2 to 0.7 eV under the highest, and with nitrogen can put it further. Its conduction edge passes over up to as many empty levels that are spread over fewer than ten atoms.", "run_times": ["r²SCAN and HSE06 on the channel in our DFT code, 2 runs (3 to 12 atoms): 24 to 45 s each on 16 vCPUs (AMD EPYC, Intel Xeon).", "melt, quench and vibrations of the glass with PET-MAD, 6 runs (112 atoms): 2,227 to 4,585 s each on 4 vCPUs (AMD EPYC).", "r²SCAN relaxation of the glass in our DFT code, 6 runs (112 atoms): 419 to 1,302 s each on 16 vCPUs (AMD EPYC, Intel Xeon).", "levels of the glass in our DFT code, once with HSE06 and twice with dielectric-dependent PBE0, 6 runs (112 atoms): 231 to 445 s each on 16 vCPUs (AMD EPYC, Intel Xeon).", "melt and quench of the film with PET-MAD, 16 runs (145 atoms): 1,246 to 2,628 s each on 4 vCPUs (AMD EPYC, Intel Xeon).", "relaxation of the sheet on the film with PET-MAD and D3, 16 runs (181 atoms): 452 to 1,243 s each on 4 vCPUs (AMD EPYC).", "r²SCAN+rVV10 relaxation of the stack in our DFT code, 16 runs (181 atoms): 85 to 375 s each on 16 vCPUs (AMD EPYC, Intel Xeon)."]}